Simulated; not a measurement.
{"formula": "Be2SnSiP4", "space_group": "I-4", "property": "electronic permittivity and Born charges", "method": {"name": "HSE06 perturbation theory, with the ions held, on the structure from r²SCAN", "program": "dft", "known_error": "In our tests of HSE06 on 19 crystals without moments, the electronic permittivity was typically 2% from the measured one, and at worst 35% too low."}, "notes": ["Those differ slightly, which adds to the error of any difference between the runs, and can by itself fail a check.", "The indices and the reflectance, at normal incidence, hold well below the gap and above the vibrations, and the polarisability is by Clausius and Mossotti's relation. A single permittivity is a mean over directions, and the single index and the reflectance follow from the mean electronic permittivity. The principal indices are listed lowest first, and the birefringence is their spread.", "Tensors have x along a and y in the plane of a and b, and a Born tensor is that of the atom at its site's listed position, with a row for each direction of the field. An element's sites are numbered in the structure's order.", "The structure's stability wasn't tested in HSE06.", "The values leave out spin–orbit coupling.", "The remaining notes are on the crystal's structure and ground state.", "The gap in r²SCAN is typically 20 to 30% too narrow, by our tests."], "caution": "Some of these results are doubtful; see the notes after them.", "structure": {"cell": {"a": 5.262, "c": 10.539}, "sites": [["Be", "2a", 0, 0, 0], ["Be", "2c", 0, 0.5, 0.25], ["Sn", "2b", 0, 0, 0.5], ["Si", "2d", 0, 0.5, 0.75], ["P", "8g", 0.2187, 0.2283, 0.1327]], "relaxed_in": "r²SCAN", "starting_structure": "a calculated one from the Open Quantum Materials Database"}, "values": {"electronic_permittivity": 8.93, "refractive_index": 2.99, "principal_refractive_indices": [2.964, 3.0, 3.0], "birefringence": 0.037, "reflectance_below_the_gap": 0.249, "electronic_polarisability_Å3_per_formula_unit": 25.3, "electronic_permittivity_tensor": [[9.0, 0, 0], [0, 9.0, 0], [0, 0, 8.78]], "born_charges_e": [{"site": "Be1", "mean": 1.09, "tensor": [[0.93, 0.19, 0], [-0.19, 0.93, 0], [0, 0, 1.42]]}, {"site": "Be2", "mean": 1.25, "tensor": [[1.38, -0.33, 0], [0.33, 1.38, 0], [0, 0, 0.99]]}, {"site": "Sn", "mean": 2.4, "tensor": [[2.33, -0.17, 0], [0.17, 2.33, 0], [0, 0, 2.56]]}, {"site": "Si", "mean": 2.08, "tensor": [[2.03, 0.56, 0], [-0.56, 2.03, 0], [0, 0, 2.17]]}, {"site": "P", "mean": -1.71, "tensor": [[-1.57, 0.07, -0.05], [0.2, -1.76, -0.04], [-0.22, -0.2, -1.78]]}]}, "ground_state": {"method": "r²SCAN", "program": "dft", "energy_above_hull_meV_per_atom": 18, "magnetic_order": "none"}, "notes_on_the_results": {"notes": ["The field's k-mesh was a little too coarse. So HSE06's response is corrected by two thirds of the change that r²SCAN shows from that mesh to a converged one, since HSE06's electronic permittivity changed by about that share in our tests. Uncorrected, the mean electronic permittivity is 8.80.", "Where the gap without exact exchange is narrow or closed, as it is here, HSE06's electronic permittivity can be far off."]}, "run_times": {"this_property": ["HSE06 single point (8 atoms, 32 k-points): 9 s on 16 vCPUs (AMD EPYC).", "HSE06 DFPT permittivity and Born charges with their ground state (8 atoms, 32 k-points): 3.8 min on 16 vCPUs (AMD EPYC).", "HSE06 DFPT permittivity and Born charges with their ground state (8 atoms, 128 k-points): 7.5 min on 32 vCPUs (AMD EPYC).", "r²SCAN DFPT permittivity and Born charges with their ground state (8 atoms, 32 k-points): 27 s on 4 vCPUs (AMD EPYC).", "r²SCAN DFPT permittivity and Born charges with their ground state (8 atoms, 128 k-points): 26 s on 16 vCPUs (AMD EPYC).", "r²SCAN DFPT permittivity and Born charges with their ground state (8 atoms, 5×5×5 k-mesh, 7×7×7 k-mesh for the density and further k-points of its own for the field's response): 28 s on 16 vCPUs (AMD EPYC).", "Together these used 5.3 vCPU-hours."]}}